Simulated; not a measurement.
{"material": "amorphous Hf₈₅Zr₁₅ oxide", "family": "amorphous high-κ oxides", "design": {"base": "Hf", "second": "Zr", "second_percent": 15, "third": null, "third_percent": 0, "fourth": null, "fourth_percent": 0, "nitrogen": 0}, "nominal_atomic_percent": {"Hf": 28.33, "O": 66.67, "Zr": 5.0}, "method": "One cell of this glass, which learned potentials quenched from the melt and DFT then relaxed. One cell's values scatter about the glass's. Springs kept the hot anions from pairing. So fast a quench leaves more disorder than a real glass has, and the composition may really crystallise or unmix. VASP then calculated the cells in r²SCAN+rVV10 at one k-point, without spin. A cell counts as relaxed if no force is over 0.15 eV/Å. A learned potential proposes how the ions follow a strain or a field, and directions in which it slides are pinned. That can leave one cell's modulus a fifth too high. The moduli are Voigt's averages, an upper bound. Neighbours are counted within 1.32 times the cation's usual distance to its three nearest anions, and their means are over the cations. The mean bond length averages each kind of bond's median. The formation energy is from the elements' crystals and molecules, whose runs had their own cutoff and k-meshes, with no correction. The electrons' responses are plain r²SCAN's. The spectrum is of independent electrons on a finer mesh, with the empty bands raised by HSE06's shift. Tauc's line is fitted where α is 30,000 to 200,000 per cm, and no gap is given where it ends well below the cells' lowest transitions. The index is at 633 nm, from ε∞ in a finite field, with that spectrum's dispersion.", "check_against_measurements": {"summary": "Against measurements on dense films and bulk glasses of oxides and oxynitrides, this method's mean error, and its root-mean-square error in a change, were: density 1% low and 5% (45 cases); Young's modulus 18% low and 21% (29 cases); index 1% high and 3% (34 cases); dielectric constant κ 3% low and 37% (76 cases); Tauc gap 13% low and 23% (31 cases, and 1 with no value). Over amorphous materials of all sorts, they were 1% high and 2% for 50 bond lengths, and 1% high and 13% for 53 coordination numbers. No formation energy or thermal conductivity was compared.", "properties": {"density": {"bar": "met", "least_change_taken_as_resolved": "12%"}, "Young's modulus": {"bar": "missed, with an error in a change of 21% (23% among films), against a bar of 11% and 64% for predicting no change", "least_change_taken_as_resolved": "26%"}, "refractive index": {"bar": "missed, with an error in a change of 4.1% among films, against a bar of 3.5% and 19% for predicting no change", "least_change_taken_as_resolved": "7%"}, "dielectric constant κ": {"bar": "missed, with an error in a change of 37% (45% among films), against a bar of 15% and 90% for predicting no change", "least_change_taken_as_resolved": "57%"}, "Tauc gap": {"bar": "missed, with an error in a change of 23%, against a bar of 9% and 39% for predicting no change", "least_change_taken_as_resolved": "26%"}, "mean bond length": {"bar": "missed, with an error in a change of 2.7% among films, against a bar of 2% and 22% for predicting no change", "least_change_taken_as_resolved": "4%"}, "mean coordination number": {"bar": "missed, with an error in a change of 13% (15% among films), against a bar of 10% and 69% for predicting no change", "least_change_taken_as_resolved": "17%"}}}, "atoms_in_the_cell": {"Hf": 28, "O": 66, "Zr": 5}, "density_g_per_cm3": 8.708, "youngs_modulus_gpa": 145.708, "mean_coordination": 6.606, "mean_bond_length_angstrom": 2.116, "formation_energy_ev_per_atom": -3.703, "static_dielectric_constant": 18.047, "refractive_index": 2.094, "tauc_gap_ev": 5.24, "bulk_modulus_gpa": 114.544, "shear_modulus_gpa": 56.564, "electronic_dielectric_constant": 4.255, "hse06_gap_between_levels_at_gamma_ev": 5.067, "failures": [], "structure_from_the_learned_potential": {"cubic_cell_side_angstrom": 10.885, "positions_angstrom": {"Hf": [[9.91, 5.217, 2.681], [2.002, 9.723, 8.146], [7.043, 10.069, 5.891], [8.694, 5.415, 5.819], [4.343, 3.862, 3.9], [6.875, 4.062, 2.018], [5.254, 4.341, 9.455], [1.445, 0.851, 5.736], [9.793, 10.724, 8.645], [4.888, 9.212, 2.587], [2.473, 10.194, 0.421], [10.109, 8.866, 5.978], [4.779, 1.699, 1.17], [8.191, 9.817, 0.448], [5.559, 7.001, 7.583], [10.808, 7.851, 0.309], [1.311, 5.073, 4.596], [6.645, 7.198, 4.329], [10.141, 3.209, 7.47], [2.365, 7.067, 2.271], [1.548, 2.282, 2.01], [0.022, 10.248, 2.782], [6.509, 2.305, 6.623], [0.296, 6.324, 7.782], [8.515, 5.736, 10.09], [3.141, 8.155, 5.619], [7.595, 1.975, 10.131], [6.008, 7.323, 0.377]], "O": [[5.789, 2.493, 2.786], [0.67, 3.884, 2.844], [0.319, 10.667, 7.075], [5.693, 0.904, 10.378], [3.962, 10.81, 1.863], [9.563, 0.696, 3.377], [8.346, 6.107, 3.822], [6.483, 2.96, 8.524], [2.959, 1.454, 0.308], [7.848, 7.801, 10.583], [8.646, 3.502, 2.711], [7.737, 10.642, 9.394], [6.976, 6.263, 6.227], [4.884, 7.219, 5.556], [3.066, 5.502, 3.333], [5.847, 7.41, 2.488], [3.493, 3.313, 9.189], [10.093, 4.44, 4.674], [0.75, 2.86, 0.301], [5.145, 3.053, 5.568], [1.43, 1.099, 3.764], [6.689, 5.862, 9.017], [3.582, 10.368, 9.392], [10.014, 6.869, 6.113], [8.454, 3.777, 10.473], [10.258, 6.769, 9.496], [4.459, 5.226, 7.737], [1.708, 8.675, 9.984], [8.214, 0.918, 0.792], [5.894, 0.462, 7.258], [7.091, 5.654, 0.838], [0.429, 9.512, 4.592], [9.349, 5.058, 7.864], [2.068, 5.838, 8.6], [9.95, 9.46, 10.163], [6.271, 8.894, 7.356], [0.968, 0.365, 1.328], [5.929, 5.037, 3.516], [2.719, 10.119, 6.212], [0.537, 8.338, 7.56], [1.842, 6.73, 5.676], [0.563, 6.507, 3.179], [5.92, 3.26, 0.305], [1.03, 0.259, 9.408], [5.157, 8.077, 9.498], [9.578, 9.061, 1.765], [6.259, 9.417, 0.97], [8.242, 3.398, 6.163], [5.87, 9.409, 4.328], [3.742, 8.247, 0.955], [0.756, 4.616, 6.579], [3.42, 2.926, 2.316], [1.271, 8.831, 1.684], [0.762, 3.548, 8.668], [8.804, 10.008, 7.025], [3.378, 8.042, 7.743], [1.677, 6.54, 0.459], [2.793, 3.882, 5.286], [3.254, 8.455, 3.593], [10.552, 2.023, 5.837], [2.243, 1.988, 7.16], [8.182, 8.571, 5.017], [7.563, 1.1, 5.262], [9.734, 6.18, 0.956], [9.257, 1.793, 8.666], [4.492, 5.83, 10.698]], "Zr": [[5.605, 10.206, 8.999], [1.764, 2.156, 9.697], [2.65, 4.063, 7.399], [9.099, 2.253, 4.388], [3.088, 7.079, 9.841]]}}, "structure_relaxed_by_dft": {"cubic_cell_side_angstrom": 10.747, "positions_angstrom": {"Hf": [[9.723, 5.106, 2.485], [2.107, 9.794, 7.954], [7.228, 9.946, 5.668], [8.572, 5.627, 5.626], [4.075, 3.703, 3.92], [6.751, 4.181, 2.264], [5.273, 4.351, 9.405], [1.407, 1.24, 5.729], [9.743, 10.577, 8.485], [4.886, 9.084, 2.489], [2.472, 10.067, 0.42], [10.073, 8.766, 5.693], [4.667, 1.773, 1.157], [8.158, 9.716, 0.474], [5.463, 7.037, 7.405], [10.74, 7.777, 0.242], [1.134, 4.951, 4.565], [6.331, 7.009, 4.284], [9.718, 3.409, 7.742], [2.342, 6.923, 2.243], [1.319, 2.212, 1.961], [0.008, 9.916, 2.928], [6.346, 2.411, 6.476], [0.459, 6.323, 7.522], [8.565, 5.795, 9.759], [2.812, 8.146, 5.52], [7.529, 1.926, 10.019], [6.092, 7.167, 0.305]], "O": [[5.575, 2.561, 2.88], [0.549, 3.875, 2.731], [0.362, 10.618, 6.88], [5.638, 0.95, 10.267], [3.987, 10.742, 1.885], [9.243, 10.154, 4.386], [8.006, 5.788, 3.535], [6.363, 2.91, 8.398], [2.842, 1.444, 0.304], [7.93, 7.73, 10.413], [8.494, 3.299, 2.692], [7.632, 10.512, 9.321], [6.673, 5.958, 6.117], [4.706, 7.349, 5.484], [2.904, 5.308, 3.382], [5.697, 7.188, 2.347], [3.458, 3.404, 9.167], [9.861, 4.37, 4.585], [0.499, 2.67, 0.304], [4.666, 3.213, 5.849], [0.353, 1.268, 3.776], [6.62, 5.911, 8.989], [3.605, 10.337, 9.27], [10.275, 6.727, 5.669], [8.587, 3.772, 9.668], [10.267, 6.923, 9.196], [4.43, 5.279, 7.758], [1.718, 8.626, 9.788], [8.243, 0.954, 0.848], [5.982, 0.5, 7.03], [7.243, 5.483, 0.808], [0.928, 8.983, 4.442], [9.176, 5.402, 7.636], [2.116, 5.803, 8.493], [9.905, 9.454, 10.106], [6.307, 8.85, 7.179], [0.985, 0.244, 1.523], [5.592, 5.012, 3.698], [2.732, 10.286, 6.027], [0.915, 8.274, 7.09], [2.168, 6.264, 5.784], [0.5, 6.396, 3.102], [6.019, 3.263, 0.404], [1.019, 0.299, 9.272], [5.161, 8.031, 9.367], [9.455, 8.86, 1.799], [6.25, 9.246, 0.936], [8.093, 3.506, 6.085], [6.064, 9.242, 4.125], [3.663, 8.264, 0.883], [0.709, 4.493, 6.567], [3.21, 2.826, 2.293], [1.258, 8.652, 1.694], [0.627, 3.679, 8.731], [8.785, 9.629, 7.018], [3.434, 8.117, 7.589], [1.739, 6.446, 0.405], [2.247, 3.192, 4.972], [3.312, 8.255, 3.52], [10.34, 2.15, 6.143], [2.213, 2.02, 7.366], [8.065, 7.902, 5.175], [7.479, 1.247, 5.094], [9.789, 6.014, 0.736], [9.024, 1.653, 8.508], [4.493, 5.791, 10.678]], "Zr": [[5.612, 10.123, 8.781], [1.715, 2.218, 9.533], [2.72, 4.107, 7.301], [9.166, 2.272, 4.505], [3.136, 7.071, 9.7]]}}, "run_times": ["melt and quench on the learned potential PET-MAD-S 1.6 (with VASP's single points, to correct its pressure), 6 runs (99 atoms): 6,443 to 7,162 s each on 4 vCPUs (AMD EPYC).", "r²SCAN+rVV10 relaxation in VASP, 6 runs (99 atoms): 318 to 1,533 s each on 16 vCPUs (AMD EPYC).", "r²SCAN response to a field in VASP, 4 runs (99 atoms): 1,031 to 1,986 s each on 16 vCPUs (AMD EPYC, Intel Xeon).", "r²SCAN+rVV10 force constants in VASP, 4 runs (99 atoms): 448 to 720 s each on 16 vCPUs (AMD EPYC).", "r²SCAN+rVV10 elastic constants in VASP, 6 runs (99 atoms): 790 to 2,136 s each on 16 vCPUs (AMD EPYC, Intel Xeon).", "HSE06 levels in VASP, 4 runs (99 atoms): 185 to 376 s each on 16 vCPUs (AMD EPYC).", "r²SCAN optical spectrum in VASP, 4 runs (99 atoms): 508 to 1,411 s each on 16 vCPUs (AMD EPYC)."]}